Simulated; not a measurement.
{"material": "CoSn₂ on AlN(0001)", "family": "contacts to nitride semiconductors", "design": {"semiconductor": "AlN", "face": "(0001)", "contact": "CoSn2"}, "name": "CoSn₂ on AlN(0001)", "semiconductor": "AlN", "semiconductor_face": "(0001)", "contact": "CoSn2", "contact_structure": "relaxed from COD 1524261", "contact_space_group": "I4/mcm", "spin": "none, so any magnetic order is left out", "terminating_element": null, "segregated_element": null, "method": "Periodic cells of alternating semiconductor and contact, each with two interfaces and its own orientation of the contact, which takes the strain. The learned potential PET-MAD chose each cell's endings and arrangement. Our DFT code then relaxed all but the semiconductor's middle in r²SCAN (PAW, 480 eV). A barrier joins r²SCAN's Fermi level to the bulk's HSE06 band edges through the electrostatic potential in that middle, with spin–orbit coupling in the valence edge. It is the named face's, and the interface energy is the mean of that face's and the opposite one's. The interface energy is against the bulk semiconductor and the strained contact, whose strain energy is the learned potential's, at the chemical potentials given, which are in the middle of any range that is left free, and against the pure element for any added atoms. That with no reservoir has each cell at the potentials that favour it least, of those that the two crystals allow. A relaxation has settled once its forces are under 0.12 eV/Å and the next step promises under 0.03 eV, or once they are under 0.35 eV/Å and two steps have gained under 0.03 eV.", "check_against_measurements": {"summary": "This method failed its comparison with measurements on such contacts. Against published electron barriers of 13 contacts on GaN and AlN, it was 1.16 eV off (root mean square), though studies of n-type and p-type layers differ by more than that among themselves. Within one study, the difference between two contacts was 1.00 eV off, which is worse than the 0.42 eV of predicting none. AlGaN₂, BN, most compounds and interface energies are unchecked. That comparison came before the search was made to favour stoichiometric faces, and a rerun of most of its cases was still worse than predicting none. The calculated gaps of GaN and AlN are 3.15 and 5.61 eV, against a measured 3.43 (Liu et al., MRS Proceedings) and 6.02 (Physical Review B 82, 075208, 2010). So these values are this method's, and aren't known to be a real contact's.", "properties": {}}, "notes": ["on this polar face the barrier is rough, as the potential's slope in the semiconductor's middle is followed in a straight line to the face", "every interface is clean and at 0 K; the search lets the outer 3 to 4 Å of each crystal mix, which for a reactive metal can take up most or all of the contact, as that may be only 11 Å thick", "the search is short and can miss the lowest arrangement, and the barriers have no image lowering or band bending", "the k-mesh is shifted to leave out the zone's centre, so states at a band's very edge aren't sampled; a negative barrier means that the Fermi level lies in the band, and its size is rough", "VASP supplied the band edges' small steps from the k-mesh to the true extrema, and the spin–orbit shift", "in choosing the cells, any more or less N than a stoichiometric face has was priced at whichever end of the semiconductor's range of chemical potentials favours it least", "the search could add or remove outer atoms, so the element that meets the contact needn't be the one that usually ends this face"], "electron_barrier_eV": 1.58, "hole_barrier_eV": 4.02, "hse06_band_gap_eV": 5.61, "interface_energy_J_per_m2": 1.84, "interface_energy_with_no_reservoir_J_per_m2": 1.84, "values_are": "means over the cells", "cells_without_a_result": 0, "barrier_standard_error_eV": 0.19, "barrier_standard_error_is": "from the 0.27 eV by which such a contact's cells usually scatter", "chemical_potentials_against_the_elements_eV": {"Al": -1.63, "N": -1.63, "Co": 0.03, "Sn": 0.03}, "cells": [{"contact_face": "(110)", "contact_strains_percent": [4.4, -0.9], "area_angstrom2": 25.1, "formula": "Al27Co6N27Sn13", "electron_barrier_eV": 1.53, "hole_barrier_eV": 4.08, "interface_energy_J_per_m2": 1.72, "rough_electron_barrier_at_the_opposite_face_eV": 4.27, "k_mesh": [6, 6, 1], "largest_force_eV_per_angstrom": 0.044, "relaxation_settled": true, "thickest_mixed_layer_angstrom": 0.0, "contact_atoms": 19, "contact_atoms_over_3.6_angstrom_from_the_semiconductors": 14, "structure_from_the_learned_potential": {"lattice_angstrom": [[0.0, 5.38, 0.0], [-4.659, -2.69, 0.0], [1.575, -0.905, 37.75]], "species": ["Sn", "Co", "Co", "Sn", "Sn", "N", "N", "N", "Al", "Al", "Al", "N", "N", "N", "Al", "Al", "Al", "N", "N", "N", "Al", "Al", "Al", "N", "N", "N", "Al", "Al", "Al", "N", "N", "N", "Al", "Al", "Al", "N", "N", "N", "Al", "Al", "Al", "N", "N", "N", "Al", "Al", "Al", "N", "N", "N", "Al", "Al", "Al", "N", "N", "N", "Al", "Al", "Al", "Sn", "Sn", "Sn", "Co", "Co", "Sn", "Sn", "Sn", "Sn", "Co", "Co", "Sn", "Sn", "Sn"], "cartesian_positions_angstrom": [[-1.562, 2.671, -14.364], [-3.889, 1.326, -14.223], [-3.89, -1.363, -14.224], [-2.962, -0.02, -12.354], [-0.155, -0.02, -12.352], [-3.112, -0.003, -10.241], [-4.656, 2.685, -10.241], [-1.554, 2.689, -10.197], [-0.045, 1.818, -9.666], [-3.062, 1.818, -9.666], [-1.555, 4.427, -9.65], [-4.646, -0.906, -7.76], [-3.12, 1.782, -7.76], [-1.553, -0.882, -7.753], [-1.554, 2.687, -7.198], [-3.108, -0.001, -7.164], [-4.657, 2.689, -7.164], [-3.107, -0.001, -5.266], [0.0, -0.002, -5.266], [-1.553, 2.688, -5.282], [-0.002, 1.793, -4.684], [-1.554, 4.48, -4.685], [-3.104, 1.793, -4.684], [0.0, 1.793, -2.781], [-1.553, 4.483, -2.781], [-3.106, 1.793, -2.781], [-3.106, 0.0, -2.193], [0.0, 0.0, -2.193], [-1.553, 2.69, -2.193], [-3.106, 0.0, -0.294], [0.0, 0.0, -0.294], [-1.553, 2.69, -0.294], [0.0, 1.793, 0.294], [-1.553, 4.483, 0.294], [-3.106, 1.793, 0.294], [0.0, 1.793, 2.193], [-1.553, 4.483, 2.193], [-3.106, 1.793, 2.193], [-3.106, 0.0, 2.781], [0.0, 0.0, 2.781], [-1.553, 2.69, 2.781], [-3.105, 0.001, 4.699], [0.0, -0.001, 4.698], [-1.554, 2.691, 4.699], [-0.0, 1.793, 5.248], [-1.553, 4.484, 5.257], [-3.106, 1.794, 5.257], [-4.658, -0.898, 7.168], [-1.552, -0.894, 7.191], [-3.105, 1.795, 7.191], [-1.542, 2.687, 7.72], [-3.116, -0.004, 7.719], [0.001, 0.011, 7.725], [-3.128, -0.008, 9.658], [-1.528, 2.681, 9.658], [0.0, 0.02, 9.672], [-1.561, -0.896, 10.173], [-3.098, 1.795, 10.174], [0.001, 1.791, 10.268], [-1.546, 4.449, 12.885], [-3.088, 1.758, 12.886], [-4.649, -0.925, 13.817], [-2.311, 3.107, 14.958], [-2.312, 0.421, 14.958], [-4.644, 1.767, 15.649], [-1.5, 1.764, 17.103], [-3.123, -0.926, 17.103], [-4.64, 1.762, 18.611], [-2.313, 0.419, 19.28], [-2.311, 3.11, 19.278], [-4.643, -0.928, 20.144], [-1.491, 4.455, 21.492], [-3.132, 1.765, 21.489]]}, "structure_relaxed_in_r2scan": {"lattice_angstrom": [[0.0, 5.38, 0.0], [-4.659, -2.69, 0.0], [1.573, -0.923, 37.748]], "species": ["Sn", "Co", "Co", "Sn", "Sn", "N", "N", "N", "Al", "Al", "Al", "N", "N", "N", "Al", "Al", "Al", "N", "N", "N", "Al", "Al", "Al", "N", "N", "N", "Al", "Al", "Al", "N", "N", "N", "Al", "Al", "Al", "N", "N", "N", "Al", "Al", "Al", "N", "N", "N", "Al", "Al", "Al", "N", "N", "N", "Al", "Al", "Al", "N", "N", "N", "Al", "Al", "Al", "Sn", "Sn", "Sn", "Co", "Co", "Sn", "Sn", "Sn", "Sn", "Co", "Co", "Sn", "Sn", "Sn"], "cartesian_positions_angstrom": [[-1.558, 2.674, -14.392], [-3.883, 1.33, -14.222], [-3.889, -1.36, -14.225], [-2.962, -0.024, -12.351], [-0.15, -0.012, -12.351], [-3.116, -0.003, -10.227], [-4.651, 2.689, -10.227], [-1.554, 2.69, -10.169], [-0.041, 1.816, -9.659], [-3.067, 1.816, -9.66], [-1.554, 4.436, -9.65], [-4.646, -0.907, -7.744], [-3.121, 1.783, -7.745], [-1.554, -0.881, -7.742], [-1.554, 2.688, -7.202], [-3.108, -0.001, -7.162], [-4.659, 2.689, -7.162], [-3.107, -0.001, -5.256], [0.0, -0.001, -5.256], [-1.554, 2.689, -5.275], [-0.003, 1.794, -4.692], [-1.553, 4.479, -4.692], [-3.104, 1.794, -4.691], [0.0, 1.793, -2.781], [-1.553, 4.483, -2.781], [-3.106, 1.793, -2.781], [-3.106, 0.0, -2.193], [0.0, 0.0, -2.193], [-1.553, 2.69, -2.193], [-3.106, 0.0, -0.294], [0.0, 0.0, -0.294], [-1.553, 2.69, -0.294], [0.0, 1.793, 0.294], [-1.553, 4.483, 0.294], [-3.106, 1.793, 0.294], [0.0, 1.793, 2.193], [-1.553, 4.483, 2.193], [-3.106, 1.793, 2.193], [-3.106, 0.0, 2.781], [0.0, 0.0, 2.781], [-1.553, 2.69, 2.781], [-3.104, 0.003, 4.692], [0.0, 0.0, 4.69], [-1.554, 2.693, 4.692], [0.001, 1.794, 5.254], [-1.552, 4.486, 5.265], [-3.106, 1.796, 5.265], [-4.658, -0.896, 7.157], [-1.551, -0.89, 7.182], [-3.106, 1.8, 7.182], [-1.541, 2.69, 7.742], [-3.116, -0.0, 7.742], [0.001, 0.015, 7.754], [-3.126, -0.002, 9.653], [-1.531, 2.689, 9.654], [0.002, 0.018, 9.677], [-1.565, -0.892, 10.214], [-3.091, 1.796, 10.214], [0.001, 1.797, 10.312], [-1.542, 4.447, 12.884], [-3.096, 1.749, 12.884], [-4.648, -0.935, 13.806], [-2.297, 3.087, 14.946], [-2.332, 0.4, 14.948], [-4.646, 1.752, 15.645], [-1.503, 1.742, 17.095], [-3.126, -0.941, 17.094], [-4.643, 1.749, 18.628], [-2.314, 0.404, 19.281], [-2.315, 3.096, 19.272], [-4.644, -0.94, 20.141], [-1.504, 4.436, 21.498], [-3.122, 1.752, 21.497]]}}, {"contact_face": "(100)", "contact_strains_percent": [-0.9, -1.5], "area_angstrom2": 33.4, "formula": "Al36Co9N36Sn19", "electron_barrier_eV": 1.64, "hole_barrier_eV": 3.97, "interface_energy_J_per_m2": 1.96, "rough_electron_barrier_at_the_opposite_face_eV": 3.09, "k_mesh": [6, 4, 1], "largest_force_eV_per_angstrom": 0.085, "relaxation_settled": true, "thickest_mixed_layer_angstrom": 0.0, "contact_atoms": 28, "contact_atoms_over_3.6_angstrom_from_the_semiconductors": 20, "structure_from_the_learned_potential": {"lattice_angstrom": [[0.0, 5.38, 0.0], [-6.212, 0.0, 0.0], [-2.118, 1.736, 38.191]], "species": ["Sn", "Sn", "Co", "Co", "Sn", "Co", "Sn", "Sn", "N", "N", "N", "N", "Al", "Al", "Al", "Al", "N", "N", "N", "N", "Al", "Al", "Al", "Al", "N", "N", "N", "N", "Al", "Al", "Al", "Al", "N", "N", "N", "N", "Al", "Al", "Al", "Al", "N", "N", "N", "N", "Al", "Al", "Al", "Al", "N", "N", "N", "N", "Al", "Al", "Al", "Al", "N", "N", "N", "N", "Al", "Al", "Al", "Al", "N", "N", "N", "N", "Al", "Al", "Al", "Al", "N", "N", "N", "N", "Al", "Al", "Al", "Al", "Sn", "Sn", "Sn", "Sn", "Co", "Co", "Sn", "Sn", "Sn", "Sn", "Co", "Co", "Sn", "Sn", "Sn", "Sn", "Co", "Co", "Sn", "Sn"], "cartesian_positions_angstrom": [[-5.336, 5.368, -15.056], [-1.168, 2.679, -14.94], [-3.34, 3.914, -14.212], [-3.34, 1.44, -14.204], [-4.921, 2.686, -12.491], [-1.363, 2.69, -12.412], [-0.3, 5.371, -12.358], [-3.09, 5.356, -12.266], [-1.538, 2.69, -10.346], [-4.651, 2.691, -10.288], [-6.214, 5.374, -10.203], [-3.123, 5.374, -10.179], [-3.078, 1.83, -9.693], [-0.015, 1.81, -9.682], [-1.547, 4.434, -9.648], [-4.68, 4.463, -9.631], [-3.101, 1.799, -7.791], [-6.212, 1.797, -7.782], [-1.556, 4.474, -7.766], [-4.661, 4.476, -7.759], [-3.106, 0.003, -7.175], [-0.004, 0.003, -7.173], [-4.657, 2.682, -7.166], [-1.552, 2.685, -7.162], [-3.106, 5.381, -5.281], [-4.658, 2.686, -5.276], [-0.002, 0.0, -5.279], [-1.553, 2.687, -5.272], [-4.659, 4.482, -4.681], [0.0, 1.791, -4.675], [-1.554, 4.483, -4.679], [-3.106, 1.792, -4.675], [-4.659, 4.483, -2.781], [0.0, 1.793, -2.781], [-1.553, 4.483, -2.781], [-3.106, 1.793, -2.781], [-3.106, 5.38, -2.193], [-4.659, 2.69, -2.193], [0.0, 0.0, -2.193], [-1.553, 2.69, -2.193], [-3.106, 5.38, -0.294], [-4.659, 2.69, -0.294], [0.0, 0.0, -0.294], [-1.553, 2.69, -0.294], [-4.659, 4.483, 0.294], [0.0, 1.793, 0.294], [-1.553, 4.483, 0.294], [-3.106, 1.793, 0.294], [-4.659, 4.483, 2.193], [0.0, 1.793, 2.193], [-1.553, 4.483, 2.193], [-3.106, 1.793, 2.193], [-3.106, 5.38, 2.781], [-4.659, 2.69, 2.781], [0.0, 0.0, 2.781], [-1.553, 2.69, 2.781], [-3.105, 5.38, 4.703], [-4.659, 2.689, 4.693], [0.0, -0.001, 4.693], [-1.554, 2.69, 4.704], [-4.662, 4.481, 5.251], [0.002, 1.791, 5.251], [-1.548, 4.486, 5.258], [-3.11, 1.796, 5.258], [-4.663, 4.479, 7.173], [-6.206, 1.789, 7.174], [-3.116, 1.799, 7.193], [-1.541, 4.489, 7.193], [-1.544, 2.683, 7.704], [-3.114, 5.373, 7.705], [-4.676, 2.699, 7.738], [-6.194, 0.009, 7.738], [-1.541, 2.674, 9.631], [-3.117, 5.364, 9.631], [-4.692, 2.704, 9.694], [-6.178, 0.014, 9.694], [-3.114, 1.788, 10.124], [-1.546, 4.478, 10.124], [-0.021, 1.794, 10.284], [-4.638, 4.484, 10.287], [-3.224, 1.719, 12.793], [-1.411, 4.407, 12.794], [-4.389, 4.417, 13.427], [-0.249, 1.728, 13.43], [-2.321, 0.385, 14.787], [-2.325, 3.074, 14.788], [-4.427, 1.727, 15.749], [-0.219, 4.417, 15.745], [-1.294, 1.726, 16.83], [-3.355, 4.418, 16.83], [-5.429, 3.072, 17.858], [-5.427, 0.385, 17.86], [-3.353, 1.728, 18.941], [-1.286, 4.417, 18.918], [-4.39, 4.417, 19.984], [-0.228, 1.728, 19.998], [-2.326, 0.38, 21.07], [-2.327, 3.077, 21.072], [-0.271, 4.414, 22.008], [-4.343, 1.726, 22.14]]}, "structure_relaxed_in_r2scan": {"lattice_angstrom": [[0.0, 5.38, 0.0], [-6.212, 0.0, 0.0], [-2.106, 1.723, 38.225]], "species": ["Sn", "Sn", "Co", "Co", "Sn", "Co", "Sn", "Sn", "N", "N", "N", "N", "Al", "Al", "Al", "Al", "N", "N", "N", "N", "Al", "Al", "Al", "Al", "N", "N", "N", "N", "Al", "Al", "Al", "Al", "N", "N", "N", "N", "Al", "Al", "Al", "Al", "N", "N", "N", "N", "Al", "Al", "Al", "Al", "N", "N", "N", "N", "Al", "Al", "Al", "Al", "N", "N", "N", "N", "Al", "Al", "Al", "Al", "N", "N", "N", "N", "Al", "Al", "Al", "Al", "N", "N", "N", "N", "Al", "Al", "Al", "Al", "Sn", "Sn", "Sn", "Sn", "Co", "Co", "Sn", "Sn", "Sn", "Sn", "Co", "Co", "Sn", "Sn", "Sn", "Sn", "Co", "Co", "Sn", "Sn"], "cartesian_positions_angstrom": [[-5.36, 5.373, -15.075], [-1.204, 2.684, -14.934], [-3.355, 3.928, -14.208], [-3.356, 1.437, -14.196], [-4.904, 2.694, -12.491], [-1.318, 2.691, -12.365], [-0.284, 5.376, -12.372], [-3.072, 5.36, -12.261], [-1.542, 2.689, -10.302], [-4.651, 2.693, -10.247], [-6.215, 5.376, -10.178], [-3.119, 5.378, -10.154], [-3.084, 1.828, -9.688], [-0.012, 1.808, -9.689], [-1.546, 4.44, -9.655], [-4.678, 4.467, -9.636], [-3.101, 1.798, -7.766], [-6.212, 1.798, -7.762], [-1.555, 4.474, -7.749], [-4.661, 4.477, -7.741], [-3.106, 0.003, -7.182], [-0.004, 0.004, -7.181], [-4.658, 2.683, -7.174], [-1.551, 2.686, -7.168], [-3.106, 5.382, -5.271], [-4.658, 2.688, -5.266], [-0.001, 0.002, -5.27], [-1.552, 2.689, -5.263], [-4.659, 4.483, -4.691], [0.001, 1.792, -4.686], [-1.554, 4.484, -4.689], [-3.106, 1.792, -4.685], [-4.659, 4.483, -2.781], [0.0, 1.793, -2.781], [-1.553, 4.483, -2.781], [-3.106, 1.793, -2.781], [-3.106, 5.38, -2.193], [-4.659, 2.69, -2.193], [0.0, 0.0, -2.193], [-1.553, 2.69, -2.193], [-3.106, 5.38, -0.294], [-4.659, 2.69, -0.294], [0.0, 0.0, -0.294], [-1.553, 2.69, -0.294], [-4.659, 4.483, 0.294], [0.0, 1.793, 0.294], [-1.553, 4.483, 0.294], [-3.106, 1.793, 0.294], [-4.659, 4.483, 2.193], [0.0, 1.793, 2.193], [-1.553, 4.483, 2.193], [-3.106, 1.793, 2.193], [-3.106, 5.38, 2.781], [-4.659, 2.69, 2.781], [0.0, 0.0, 2.781], [-1.553, 2.69, 2.781], [-3.103, 5.382, 4.692], [-4.658, 2.691, 4.682], [0.003, 0.002, 4.681], [-1.552, 2.692, 4.692], [-4.66, 4.482, 5.263], [0.005, 1.792, 5.263], [-1.546, 4.488, 5.269], [-3.109, 1.798, 5.269], [-4.661, 4.479, 7.164], [-6.202, 1.789, 7.164], [-3.115, 1.802, 7.181], [-1.536, 4.492, 7.18], [-1.54, 2.686, 7.731], [-3.111, 5.375, 7.731], [-4.674, 2.7, 7.776], [-6.19, 0.01, 7.776], [-1.538, 2.683, 9.624], [-3.108, 5.371, 9.624], [-4.685, 2.702, 9.702], [-6.174, 0.012, 9.703], [-3.099, 1.789, 10.173], [-1.548, 4.479, 10.176], [-0.024, 1.797, 10.338], [-4.622, 4.487, 10.342], [-3.248, 1.725, 12.796], [-1.399, 4.415, 12.806], [-4.398, 4.415, 13.399], [-0.26, 1.726, 13.419], [-2.358, 0.37, 14.778], [-2.325, 3.06, 14.778], [-4.435, 1.716, 15.762], [-0.246, 4.405, 15.77], [-1.311, 1.715, 16.832], [-3.38, 4.406, 16.827], [-5.441, 3.056, 17.868], [-5.449, 0.376, 17.868], [-3.366, 1.718, 18.952], [-1.295, 4.406, 18.935], [-4.394, 4.407, 19.99], [-0.251, 1.717, 20.012], [-2.34, 0.365, 21.079], [-2.338, 3.069, 21.082], [-0.283, 4.404, 22.049], [-4.353, 1.717, 22.163]]}}], "run_times": ["structure search with the learned potential PET-MAD, 2 runs (73 to 100 atoms): 536 to 624 s each on 16 vCPUs (AMD EPYC).", "r²SCAN relaxation in our DFT code, 2 runs (73 to 100 atoms): 114 to 283 s each on 16 vCPUs (AMD EPYC).", "r²SCAN single point in our DFT code (73 atoms): 328 s on 16 vCPUs (AMD EPYC).", "r²SCAN single point in our DFT code (100 atoms): 78 s on 16 vCPUs (AMD EPYC)."]}